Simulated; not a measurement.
{"formula": "Cu2CdGeSe4", "space_group": "Pmn2_1", "property": "effective masses", "method": {"name": "r²SCAN without spin–orbit coupling or phonons, as the bare bands' conductivity masses, averaged over each edge's carriers at 300 K", "program": "The DFT code and BoltzTraP2 26.3.1"}, "notes": ["A carrier's mass is the harmonic mean over directions.", "The distance to the next band is the least at one k-point, among the states within 0.1 eV of the edge.", "A density-of-states mass gives the effective density of states at 300 K, and can lie under the conductivity mass where a band isn't parabolic.", "The remaining notes are on the crystal's structure and ground state.", "r²SCAN puts Cu's and Ag's filled d levels too high, so such a compound's gap is typically 0.6 to 1.1 eV too narrow, and can close."], "caution": "Some of these results are doubtful; see the notes after them.", "structure": {"cell": {"a": 8.102, "b": 6.891, "c": 6.62}, "sites": [["Cu", "4b", 0.2486, 0.1723, 0], ["Cd", "2a", 0, 0.3446, 0.4961], ["Ge", "2a", 0, 0.6745, 0.995], ["Se", "2a", 0, 0.3389, 0.8984], ["Se", "2a", 0, 0.7048, 0.3575], ["Se", "4b", 0.2336, 0.8463, 0.8627]], "relaxed_in": "r²SCAN", "starting_structure": "a calculated one from the Open Quantum Materials Database"}, "values": {"electron_mass_mₑ": 0.067, "electron_masses_by_direction_mₑ": {"along c": 0.064, "along a": 0.066, "along b": 0.069}, "electron_density_of_states_mass_mₑ": 0.056, "effective_density_of_conduction_states_at_300_K_per_cm3": 3.3e+17, "conduction_bottom_at": "Γ", "distance_to_the_next_conduction_band_eV": 0.65, "hole_mass_mₑ": 0.75, "hole_masses_by_direction_mₑ": {"along a": 0.38, "along b": 1.4, "along c": 1.5}, "hole_density_of_states_mass_mₑ": 0.97, "effective_density_of_valence_states_at_300_K_per_cm3": 2.4e+19, "valence_top_at": "Γ", "distance_to_the_next_valence_band_eV": 0.01}, "ground_state": {"method": "r²SCAN", "program": "dft", "energy_above_hull_meV_per_atom": 6, "magnetic_order": "none"}, "notes_on_the_results": {"notes": ["The gap of these bands, 0.21 eV, is well under HSE06's with spin–orbit coupling, 0.87, so a light band's mass is probably too light."], "on_the_method": {"known_error": "These bands' gap is far from HSE06's, which our tests don't cover, and a light band's mass can then be off by a factor of two or more."}}, "run_times": {"this_property": ["r²SCAN single point with band energies, 6 runs (16 atoms, 72 k-points): from 21 s (bands at 36 k-points) to 64 s (bands at 320 k-points) on 16 vCPUs (AMD EPYC), summing to 4.7 min.", "BoltzTraP2, band interpolation and Boltzmann transport (16 atoms, 5 bands, 453 irreducible k-points): 8 s on 4 vCPUs (Intel Xeon).", "Together these used 75 vCPU-minutes."]}}